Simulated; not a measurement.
{"series": "The ions of MnOFₙ, in the gas", "what_changes": "the number of F ligands, n", "about": "These values are gathered from the members' own records, and the series may have further members that aren't given here. A pair of members is compared in the methods that have both. The methods disagree on it if two put it in opposite orders, each by more than any stated margin, and it's otherwise too close to tell if one is within that margin. Signs are counted likewise. A percentage is null where the mean size is within the margin. Agreement between methods doesn't show that they're right.", "quantities": [{"quantity": "the vertical ionisation energy, in eV", "methods_and_checks": ["Single points in PySCF, in a triple-zeta basis with diffuse functions (quadruple zeta for CCSD(T)), on ωB97X-D3(BJ) structures, with a shared spin–orbit shift and, unless the value is vertical, zero-point energy. A member may never have been made. The check that follows covers only the members that are marked as within it. On 24 measured vertical ionisation energies of transition metals' compounds (d⁰ and d¹⁰ halides and oxides, metallocenes and two carbonyls), ωB97M-V is off by a mean of 0.22 eV (2.3%), which passes the limit of 5% that was set beforehand, as do its trends."], "members": [{"member": "MnO", "note": "It's within the check. In ωB97M-V, MnO⁺ at the neutral's structure is a mixture of spins (⟨S²⟩ is 6.64, against 6.00 for a pure quintet), and no energy is corrected for that.", "ωB97M-V": 8.66, "PBE0-D3(BJ)": 8.78, "r²SCAN-D4": 9.0, "B2GP-PLYP-D3(BJ)": 8.59, "CCSD(T)": 8.8}, {"member": "MnOF", "note": "In ωB97M-V, MnOF⁺ at the neutral's structure is a mixture of spins (⟨S²⟩ is 5.14, against 3.75 for a pure quartet), and no energy is corrected for that. In ωB97M-V, MnOF is a mixture of spins (⟨S²⟩ is 6.76, against 6.00 for a pure quintet), and no energy is corrected for that.", "ωB97M-V": 10.65, "PBE0-D3(BJ)": 10.55, "r²SCAN-D4": 10.31, "B2GP-PLYP-D3(BJ)": 10.83, "CCSD(T)": 10.73}, {"member": "MnOF2", "note": "In ωB97M-V, MnOF2⁺ at the neutral's structure is a mixture of spins (⟨S²⟩ is 2.53, against 2.00 for a pure triplet), and no energy is corrected for that. In the reference determinant of CCSD(T), MnOF2 is a mixture of spins (⟨S²⟩ is 4.24, against 3.75 for a pure quartet), which makes CCSD(T) and B2GP-PLYP-D3(BJ) less sure.", "ωB97M-V": 11.75, "PBE0-D3(BJ)": 11.63, "r²SCAN-D4": 11.12, "B2GP-PLYP-D3(BJ)": 11.26, "CCSD(T)": 11.54}], "agreement": {"margin": 0.05, "all methods": {"on_each_member's_sign": {"agree": 3, "disagree": 0}, "on_each_pair's_order": {"agree": 3, "disagree": 0}}, "PBE0-D3(BJ) against ωB97M-V": {"on_each_member's_sign": {"agree": 3, "disagree": 0}, "on_each_pair's_order": {"agree": 3, "disagree": 0}, "mean_difference": -0.0333, "mean_absolute_difference_as_percent_of_the_mean_size": 1.1, "mean_absolute_difference_in_changes_between_members_as_percent_of_their_mean_size": 7.8}, "r²SCAN-D4 against ωB97M-V": {"on_each_member's_sign": {"agree": 3, "disagree": 0}, "on_each_pair's_order": {"agree": 3, "disagree": 0}, "mean_difference": -0.21, "mean_absolute_difference_as_percent_of_the_mean_size": 4.2, "mean_absolute_difference_in_changes_between_members_as_percent_of_their_mean_size": 31.4}, "B2GP-PLYP-D3(BJ) against ωB97M-V": {"on_each_member's_sign": {"agree": 3, "disagree": 0}, "on_each_pair's_order": {"agree": 3, "disagree": 0}, "mean_difference": -0.127, "mean_absolute_difference_as_percent_of_the_mean_size": 2.4, "mean_absolute_difference_in_changes_between_members_as_percent_of_their_mean_size": 21.7}, "CCSD(T) against ωB97M-V": {"on_each_member's_sign": {"agree": 3, "disagree": 0}, "on_each_pair's_order": {"agree": 3, "disagree": 0}, "mean_difference": 0.00333, "mean_absolute_difference_as_percent_of_the_mean_size": 1.4, "mean_absolute_difference_in_changes_between_members_as_percent_of_their_mean_size": 11.3}}}, {"quantity": "the adiabatic ionisation energy, in eV", "methods_and_checks": ["Single points in PySCF, in a triple-zeta basis with diffuse functions (quadruple zeta for CCSD(T)), on ωB97X-D3(BJ) structures, with a shared spin–orbit shift and, unless the value is vertical, zero-point energy. A member may never have been made. Each ion has the lowest form that any start reached. Other isomers weren't searched for, and may lie lower. The check that follows covers only the members that are marked as within it. On 23 measured adiabatic ionisation energies of transition metals' compounds (small oxides, carbonyls, Cp compounds and three monofluorides), ωB97M-V is off by a mean of 0.22 eV (2.9%), which passes the limit of 5% that was set beforehand, as do its trends."], "members": [{"member": "MnO", "note": "In ωB97M-V, MnO⁺ is a mixture of spins (⟨S²⟩ is 6.81, against 6.00 for a pure quintet), and no energy is corrected for that.", "ωB97M-V": 8.49, "PBE0-D3(BJ)": 8.63, "r²SCAN-D4": 8.96, "B2GP-PLYP-D3(BJ)": 8.33, "CCSD(T)": 8.66}, {"member": "MnOF", "note": "In ωB97M-V, MnOF is a mixture of spins (⟨S²⟩ is 6.76, against 6.00 for a pure quintet), and no energy is corrected for that. In ωB97M-V, MnOF⁺ is a mixture of spins (⟨S²⟩ is 4.52, against 3.75 for a pure quartet), and no energy is corrected for that.", "ωB97M-V": 10.39, "PBE0-D3(BJ)": 10.33, "r²SCAN-D4": 9.91, "B2GP-PLYP-D3(BJ)": 10.69, "CCSD(T)": 10.34}, {"member": "MnOF2", "note": "In the reference determinant of CCSD(T), MnOF2 is a mixture of spins (⟨S²⟩ is 4.24, against 3.75 for a pure quartet), which makes CCSD(T) and B2GP-PLYP-D3(BJ) less sure. In ωB97M-V, MnOF2⁺ is a mixture of spins (⟨S²⟩ is 2.45, against 2.00 for a pure triplet), and no energy is corrected for that.", "ωB97M-V": 11.54, "PBE0-D3(BJ)": 11.42, "r²SCAN-D4": 10.94, "B2GP-PLYP-D3(BJ)": 11.07, "CCSD(T)": 11.33}], "agreement": {"margin": 0.05, "all methods": {"on_each_member's_sign": {"agree": 3, "disagree": 0}, "on_each_pair's_order": {"agree": 3, "disagree": 0}}, "PBE0-D3(BJ) against ωB97M-V": {"on_each_member's_sign": {"agree": 3, "disagree": 0}, "on_each_pair's_order": {"agree": 3, "disagree": 0}, "mean_difference": -0.0133, "mean_absolute_difference_as_percent_of_the_mean_size": 1.1, "mean_absolute_difference_in_changes_between_members_as_percent_of_their_mean_size": 8.5}, "r²SCAN-D4 against ωB97M-V": {"on_each_member's_sign": {"agree": 3, "disagree": 0}, "on_each_pair's_order": {"agree": 3, "disagree": 0}, "mean_difference": -0.203, "mean_absolute_difference_as_percent_of_the_mean_size": 5.1, "mean_absolute_difference_in_changes_between_members_as_percent_of_their_mean_size": 35.1}, "B2GP-PLYP-D3(BJ) against ωB97M-V": {"on_each_member's_sign": {"agree": 3, "disagree": 0}, "on_each_pair's_order": {"agree": 3, "disagree": 0}, "mean_difference": -0.11, "mean_absolute_difference_as_percent_of_the_mean_size": 3.1, "mean_absolute_difference_in_changes_between_members_as_percent_of_their_mean_size": 25.2}, "CCSD(T) against ωB97M-V": {"on_each_member's_sign": {"agree": 3, "disagree": 0}, "on_each_pair's_order": {"agree": 3, "disagree": 0}, "mean_difference": -0.03, "mean_absolute_difference_as_percent_of_the_mean_size": 1.4, "mean_absolute_difference_in_changes_between_members_as_percent_of_their_mean_size": 12.5}}}, {"quantity": "the adiabatic electron affinity, in eV", "methods_and_checks": ["Single points in PySCF, in a triple-zeta basis with diffuse functions (quadruple zeta for CCSD(T)), on ωB97X-D3(BJ) structures, with a shared spin–orbit shift and, unless the value is vertical, zero-point energy. A member may never have been made. Each ion has the lowest form that any start reached. Other isomers weren't searched for, and may lie lower. The check that follows covers only the members that are marked as within it. On 36 measured adiabatic electron affinities of transition metals' compounds (mostly oxides and carbonyls, with only two halides), ωB97M-V is off by a mean of 0.20 eV (9.8%), which passes the limit of 12% that was set beforehand, as do its trends."], "members": [{"member": "MnO", "note": "In the reference determinant of CCSD(T), MnO⁻ is a mixture of spins (⟨S²⟩ is 6.64, against 6.00 for a pure quintet), which makes CCSD(T) and B2GP-PLYP-D3(BJ) less sure.", "ωB97M-V": 1.48, "PBE0-D3(BJ)": 1.17, "r²SCAN-D4": 1.08, "B2GP-PLYP-D3(BJ)": 1.56, "CCSD(T)": 1.37}, {"member": "MnOF", "note": "In ωB97M-V, MnOF is a mixture of spins (⟨S²⟩ is 6.76, against 6.00 for a pure quintet), and no energy is corrected for that.", "ωB97M-V": 2.26, "PBE0-D3(BJ)": 2.24, "r²SCAN-D4": 2.34, "B2GP-PLYP-D3(BJ)": 2.51, "CCSD(T)": 2.42}, {"member": "MnOF2", "note": "In the reference determinant of CCSD(T), MnOF2 is a mixture of spins (⟨S²⟩ is 4.24, against 3.75 for a pure quartet), which makes CCSD(T) and B2GP-PLYP-D3(BJ) less sure. In the reference determinant of B2GP-PLYP-D3(BJ), MnOF2⁻ is a mixture of spins (⟨S²⟩ is 6.68, against 6.00 for a pure quintet), which makes B2GP-PLYP-D3(BJ) less sure.", "ωB97M-V": 3.1, "PBE0-D3(BJ)": 2.92, "r²SCAN-D4": 2.54, "B2GP-PLYP-D3(BJ)": 3.33, "CCSD(T)": 2.93}], "agreement": {"margin": 0.05, "all methods": {"on_each_member's_sign": {"agree": 3, "disagree": 0}, "on_each_pair's_order": {"agree": 3, "disagree": 0}}, "PBE0-D3(BJ) against ωB97M-V": {"on_each_member's_sign": {"agree": 3, "disagree": 0}, "on_each_pair's_order": {"agree": 3, "disagree": 0}, "mean_difference": -0.17, "mean_absolute_difference_as_percent_of_the_mean_size": 7.5, "mean_absolute_difference_in_changes_between_members_as_percent_of_their_mean_size": 17.9}, "r²SCAN-D4 against ωB97M-V": {"on_each_member's_sign": {"agree": 3, "disagree": 0}, "on_each_pair's_order": {"agree": 3, "disagree": 0}, "mean_difference": -0.293, "mean_absolute_difference_as_percent_of_the_mean_size": 15.2, "mean_absolute_difference_in_changes_between_members_as_percent_of_their_mean_size": 39.5}, "B2GP-PLYP-D3(BJ) against ωB97M-V": {"on_each_member's_sign": {"agree": 3, "disagree": 0}, "on_each_pair's_order": {"agree": 3, "disagree": 0}, "mean_difference": 0.187, "mean_absolute_difference_as_percent_of_the_mean_size": 8.2, "mean_absolute_difference_in_changes_between_members_as_percent_of_their_mean_size": 10.5}, "CCSD(T) against ωB97M-V": {"on_each_member's_sign": {"agree": 3, "disagree": 0}, "on_each_pair's_order": {"agree": 3, "disagree": 0}, "mean_difference": -0.04, "mean_absolute_difference_as_percent_of_the_mean_size": 6.4, "mean_absolute_difference_in_changes_between_members_as_percent_of_their_mean_size": 20.4}}}, {"quantity": "the peak of the total cross section for ionisation by electrons, in Å²", "methods_and_checks": ["The binary-encounter-Bethe (BEB) model, on PySCF's Hartree–Fock orbitals with its threshold moved to DFT's ionisation energy, or on G₀W₀'s levels from ωB97X-D3(BJ). Both have core potentials beyond Ne. On 1 measured peak cross section of a transition metal's compound, BEB on Hartree–Fock's levels is off by 0.30 Å² (2.0%), but that is too few to judge."], "members": [{"member": "MnO", "BEB on Hartree–Fock's levels": 5.17, "BEB on G₀W₀'s levels": 6.19}, {"member": "MnOF", "note": "In ωB97M-V, MnOF is a mixture of spins (⟨S²⟩ is 6.76, against 6.00 for a pure quintet), and no energy is corrected for that.", "BEB on Hartree–Fock's levels": 5.38, "BEB on G₀W₀'s levels": 6.39}, {"member": "MnOF2", "note": "In the reference determinant of CCSD(T), MnOF2 is a mixture of spins (⟨S²⟩ is 4.24, against 3.75 for a pure quartet), which makes CCSD(T) and B2GP-PLYP-D3(BJ) less sure.", "BEB on Hartree–Fock's levels": 5.78, "BEB on G₀W₀'s levels": 7.08}], "agreement": {"BEB on G₀W₀'s levels against BEB on Hartree–Fock's levels": {"on_each_member's_sign": {"agree": 3, "disagree": 0}, "on_each_pair's_order": {"agree": 3, "disagree": 0}, "mean_difference": 1.11, "mean_absolute_difference_as_percent_of_the_mean_size": 20.4, "mean_absolute_difference_in_changes_between_members_as_percent_of_their_mean_size": 47.5}}}, {"quantity": "the mean static electronic polarisability, in Å³", "methods_and_checks": ["ωB97M-V without its VV10 term, in PySCF, with all electrons in x2c-TZVPPall and diffuse functions. The polarisability is the electronic part alone, from the dipole in small static fields. The check that follows covers only the members that are marked as within it. On 16 measured polarisabilities (of hydrides, halides, three metallocenes and OsO4), ωB97M-V is off by a mean of 0.31 Å³ (3.6%), which passes the limit of 6% that was set beforehand, as do its trends."], "members": [{"member": "MnO", "ωB97M-V": 7.15}, {"member": "MnOF", "note": "In ωB97M-V, MnOF is a mixture of spins (⟨S²⟩ is 6.76, against 6.00 for a pure quintet), and no energy is corrected for that.", "ωB97M-V": 4.53}, {"member": "MnOF2", "note": "In the reference determinant of CCSD(T), MnOF2 is a mixture of spins (⟨S²⟩ is 4.24, against 3.75 for a pure quartet), which makes CCSD(T) and B2GP-PLYP-D3(BJ) less sure.", "ωB97M-V": 4.77}]}]}